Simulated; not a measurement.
{"formula": "Ti3Ir", "space_group": "Pm-3n", "property": "sound speeds, the Debye temperature, and rough estimates of the thermal conductivity", "method": {"name": "Christoffel's equation for sound, starting from the crystal as relaxed in PBE", "program": "dft", "in_general": "The elastic constants, from strained cells in the ground state's own method, give the speeds and the Debye temperature. Cahill's model gives the conductivity of a glass, and Slack's formula a rough one for the crystal, with no scattering calculated and the anharmonicity guessed from Poisson's ratio. In our test on 51 measured crystals, with r²SCAN's elastic constants, Slack's was typically off by a factor of 2.6, either way. The ground state's own program gives the stresses. Our own scripts fit the elastic constants to them, and apply the published formulas."}, "values": {"longitudinal_sound_speed_of_a_polycrystal_in_km/s": null, "shear_sound_speed_of_a_polycrystal_in_km/s": null, "Debye_mean_of_the_sound_speeds_in_km/s": null, "highest_sound_speed_in_any_direction_in_km/s": null, "lowest_sound_speed_in_any_direction_in_km/s": null, "acoustic_impedance_of_a_polycrystal_in_MRayl": null, "Debye_temperature_from_the_elastic_constants_in_K": null, "least_lattice_thermal_conductivity_at_300_K_by_Cahill's_model_in_W/(m_K)": null, "lattice_thermal_conductivity_at_300_K_by_Slack's_formula_in_W/(m_K)": null}, "structure": {"cell": {"a": 5.016}, "sites": [["Ti", "6c", 0.25, 0, 0.5], ["Ir", "2a", 0, 0, 0]], "relaxed_in": "PBE", "starting_structure": "a measured one from the Crystallography Open Database"}, "notes_on_the_results": {"notes": ["Sound, from the elastic constants by the DFT code's PBE: not settled. Two cells with opposite strains lie on average 0.94 meV per atom lower than they would if their stress were linear in the strain, so the stresses give no reliable elastic constants. That happens where a strain of that size tips the atoms towards another arrangement."]}, "run_times": {"this_calculation": ["PBE relaxation in a fixed cell for the elastic constants, 3 runs (8 atoms, 14×14×14 k-mesh): from 3 s (1 step) to 40 s (5 steps) on 16 vCPUs (AMD EPYC), summing to 79 s.", "PBE single point for the elastic constants (8 atoms, 14×14×14 k-mesh): 8 s on 4 vCPUs (AMD EPYC).", "Together these used 22 vCPU-minutes."]}}